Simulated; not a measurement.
{"formula": "AgInTe2", "space_group": "I-42d", "property": "relaxed structure and ground state", "method": {"name": "PBEsol", "program": "dft", "in_general": "The crystal is relaxed with density functional theory in a plane-wave PAW code, using PBEsol, a GGA functional, with spin. DFT starts from a learned potential's guess (PET-MAD or PET-OMat) where that lies near the starting structure, and from the starting structure too where the guess goes far. A few collinear magnetic orders are tried wherever a moment survives, and the relaxation keeps the starting symmetry unless such an order lowers it. All this is at 0 K, for perfectly ordered crystals, without zero-point energy, spin–orbit coupling, a Hubbard U or long-range dispersion forces.", "caveats": ["Spin–orbit coupling, which is left out, may narrow or close this gap. In our tests on 257 tellurides, pooled over methods from PBE and r²SCAN to hybrids and G₀W₀, it took 0.2 eV off the gap in the median, and up to 0.6."]}, "values": {"volume_Å3_per_atom": 32.99, "density_g_per_cm3": 6.01, "formation_energy_eV_per_atom": -0.221, "band_gap_eV": 0.08, "least_direct_gap_eV": 0.08, "magnetic_order": "none"}, "structure": {"cell": {"a": 6.429, "c": 12.773}, "sites": [["Ag", "4a", 0, 0, 0], ["In", "4b", 0, 0, 0.5], ["Te", "8d", 0.2413, 0.25, 0.125]], "relaxed_in": "PBEsol", "starting_structure": "a measured one from the Crystallography Open Database", "before_relaxation": {"space_group": "I-42d", "cell": {"a": 6.467, "c": 12.633}, "sites": [["Ag", "4a", 0, 0, 0], ["In", "4b", 0, 0, 0.5], ["Te", "8d", 0.2618, 0.25, 0.125]]}}, "measured": ["Measured at an unlisted temperature: a = 6.467 Å and c = 12.633 Å (Kasiviswanathan et al., Journal of Materials Science Letters, 1986; COD 1509412). The relaxed volume is 0.1% smaller. In the measured cell, the relaxed fractional coordinates put every atom within 0.14 Å of its measured place."], "notes_on_the_results": {"notes": ["Relaxed AgInTe₂: space group I-42d, 8 atoms in the primitive cell, 32.99 Å³ per atom, 6.01 g/cm³", "Neighbours: Ag has 4 Te at 2.75 Å [AgTe₄ tetrahedron]. In has 4 Te at 2.81 Å [InTe₄ tetrahedron]. Te has 2 Ag at 2.75 Å and 2 In at 2.81 Å.", "Formation energy: −0.221 eV per atom, from fcc Ag (space group Fm-3m), tetragonal In (space group I4/mmm) and trigonal Te (space group P3_121).", "Magnetism: no moments. No lower state came from starting with parallel spins.", "Band gap (PBEsol): 0.08 eV, direct, at Γ. Spin–orbit coupling, which is left out, may narrow or close this gap. In our tests on 257 tellurides, pooled over methods from PBE and r²SCAN to hybrids and G₀W₀, it took 0.2 eV off the gap in the median, and up to 0.6."]}, "run_times": {"this_calculation": ["PBEsol single point, 5 runs (8 atoms): from 5 s (147 k-points, light settings) to 20 s (147 k-points, spin-polarised, light settings) on 4 vCPUs (AMD EPYC), summing to 59 s.", "PBEsol relaxation (8 atoms, 147 k-points, 6 steps): 41 s on 4 vCPUs (AMD EPYC).", "PBEsol single point with band energies, 4 runs (8 atoms, 200 k-points): from 8 s (bands at 3 k-points) to 33 s (bands at 90 k-points) on 4 vCPUs (AMD EPYC), summing to 60 s.", "Together these used 11 vCPU-minutes."]}}